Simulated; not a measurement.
{"formula": "RbKCaF4", "space_group": "I4mm", "property": "Bader charges", "method": {"name": "r²SCAN, with Bader's analysis of the density", "program": "our DFT code", "known_error": "In our tests on over 100 crystals, our DFT code's and VASP's mean charges of an element differed by 0.01 e in the median, and by about 0.3 e at most, in perchlorates, where our DFT code's match a calculation with all the electrons."}, "notes": ["A Bader charge is not an oxidation state: in a salt it's usually smaller, and in an alloy it also counts how the atoms share the space.", "Our own script averages the atoms' charges, and gives any maximum of the density on a bond between two like atoms of a non-metal or metalloid to those atoms.", "The remaining notes are on the crystal's structure and ground state.", "The gap of a halide in r²SCAN is typically 25 to 35% too narrow, by our tests."], "structure": {"cell": {"a": 4.399, "c": 13.737}, "sites": [["Rb", "2a", 0, 0, 0], ["K", "2a", 0, 0, 0.2931], ["Ca", "2a", 0, 0, 0.6471], ["F", "2a", 0, 0, 0.483], ["F", "2a", 0, 0, 0.8083], ["F", "4b", 0, 0.5, 0.1508]], "relaxed_in": "r²SCAN", "starting_structure": "a calculated one from the Alexandria database"}, "values": {"mean_charges_e": {"Rb": 0.9, "K": 0.9, "Ca": 1.65, "F": -0.86}, "mean_basin_volumes_Å3": {"Rb": 26.5, "K": 21.4, "Ca": 11.0, "F": 17.8}}, "ground_state": {"method": "r²SCAN", "program": "our DFT code", "energy_above_hull_meV_per_atom": 33, "magnetic_order": "none"}, "notes_on_the_results": {"notes": ["The basins leave out 2% of the cell, where the density is under 0.001 electrons per bohr³."]}, "run_times": {"this_property": ["Our DFT code, r²SCAN single point with Bader charges (7 atoms, 288 k-points): 13 s on 4 vCPUs (Intel Xeon)."]}}